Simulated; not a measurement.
{"formula": "Fr2Ni3S4", "space_group": "Fmmm", "property": "spin–orbit splittings at the band edges", "method": {"name": "r²SCAN with spin–orbit coupling", "program": "dft", "known_error": "In our tests on 11 semiconductors with no atom heavier than tellurium, r²SCAN's split-off energies were typically 5% under the measured ones (in Carrier and Wei, arXiv:cond-mat/0403409), while its gaps are usually too narrow, and its spin splittings have had only one test against measurement (Sakano et al., arXiv:1205.3005)."}, "notes": ["The bands, and so the gap, were made self-consistent with spin–orbit coupling, with no atom moved.", "The crystal has an inversion, which with time reversal keeps every level twofold, so no band's spins are split.", "Coordinates of k are in the reciprocal axes of the conventional cell.", "The remaining notes are on the crystal's structure and ground state.", "Nearly all the compounds of Fr from which the hull is built are copies of like elements' compounds, so a missing competing phase is likelier than usual.", "The gap in r²SCAN+rVV10 is typically 20 to 30% too narrow, by our tests."], "structure": {"cell": {"a": 5.925, "b": 10.05, "c": 14.883}, "sites": [["Fr", "8i", 0, 0, 0.3357], ["Ni", "4a", 0, 0, 0], ["Ni", "8e", 0.25, 0.25, 0], ["S", "16m", 0, 0.1677, 0.095]], "relaxed_in": "r²SCAN+rVV10", "starting_structure": "a guess, made by putting other elements into another crystal's structure, with its cell estimated from like compounds, by learned potentials and a fit to DFT's volumes"}, "values": {"r²SCAN_gap_without_the_coupling_eV": 1.14, "r²SCAN_gap_with_the_coupling_eV": 1.14, "valence_top_at": "near k = (0.69, 0, 0)", "conduction_bottom_at": "near k = (0.36, 0, 1)", "valence_spin_splitting_meV": 0, "valence_spin_splitting_coefficient_α_eV_Å": 0, "conduction_spin_splitting_meV": 0, "conduction_spin_splitting_coefficient_α_eV_Å": 0}, "ground_state": {"method": "r²SCAN+rVV10", "program": "dft", "energy_above_hull_meV_per_atom": 0, "magnetic_order": "none"}, "notes_on_the_results": {"notes": ["Without the coupling, neither edge is a threefold level that lies clear of the other bands, so no split-off energy is given."]}, "run_times": {"this_property": ["r²SCAN single point, 2 runs (9 atoms): 21 s (48 k-points) and 42 s (192 k-points) on 4 vCPUs (Intel Xeon).", "r²SCAN single point with band energies, 3 runs (9 atoms, 48 k-points): from 38 s (bands at 74 k-points) to 45 s (bands at 92 k-points) on 4 vCPUs (Intel Xeon), summing to 2.1 min.", "r²SCAN+SOC single point with band energies (9 atoms, 48 k-points, with a search for the band edges over many further k-points): 4.7 min on 16 vCPUs (Intel Xeon).", "Together these used 88 vCPU-minutes."]}}